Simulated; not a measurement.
{"material": "La₀.₅Bi₀.₅InO₃/SrZrO₃ on SrZrO₃(001)", "family": "junctions of perovskite oxides", "design": {"substrate": "SrZrO3", "face": "001", "first": "La0.5Bi0.5InO3", "second": "SrZrO3"}, "junction": "La₀.₅Bi₀.₅InO₃/SrZrO₃ on SrZrO₃(001)", "structure": "perovskite", "substrate": "SrZrO₃", "face": "(001)", "method": {"program": "dft", "version": "0.2.0 for most permittivities and relaxations of superlattices", "settings": "PAW at 520 eV. Each layer is relaxed in r²SCAN as a strained bulk crystal. Its band edges are those of a dielectric-dependent hybrid, which is PBE0 with its share of exact exchange set once to the inverse of the layer's electronic permittivity in r²SCAN. r²SCAN adds the shifts from a finer k-mesh and from spin–orbit coupling. The potentials at the atoms of an r²SCAN superlattice line up the two layers, whose middles are held while the interfaces relax, and the barriers are the mean of its two interfaces'."}, "check_against_measurements": {"summary": "The barrier for holes was compared with five measured junctions (Schafranek et al., 2011; Treske et al., 2015; Baniecki et al., 2017; Kim et al., 2019; Hoffmann et al., 2026), which are too few for a verdict. Two of the five are photoemission values that their authors think 0.3 and 0.4 eV too small, and two more junctions were left out since laboratories disagree. Its mean error was 0.58 eV in a value, more than the measured values' mean size of 0.34 eV, and 0.43 eV in a change between two junctions, which beats predicting no change (0.73 eV) only through one of the five. Two barriers calculated as 1.1 eV were measured as 0.16 and 0.30 eV, and one calculated as −0.54 eV as 0.15 eV. HSE06, which hadn't been chosen beforehand, did better on the same five, with 0.37 eV in a value and 0.16 eV in a change. The barrier for electrons did worse than predicting no change, with a mean error of 1.2 eV on six junctions, whose values were derived from valence offsets and gaps, or from tunnelling fits that their authors call underestimates (Kim et al., 2017 and 2019; Cho et al., 2021). Alloys and the gaps are unchecked.", "properties": {"barrier for holes": {"bar": "missed, with too few cases, an error in a change of 0.43 eV, against a bar of 0.35 and 0.73 for predicting no change, and an error in a value of 0.58 eV, against a bar of 0.17", "least_change_taken_as_resolved": "0.75 eV"}}, "failed": {"barrier for electrons": "an error in a change of 0.83 eV, against a bar of 0.13 and 0.27 for predicting no change"}}, "warnings": "An alloy is one small ordered cell, the interfaces are undoped, and the atoms don't vibrate. Whether a layer could be grown, or would relax its strain, separate or take another structure, is untested. Each bulk layer keeps a centre of inversion, so a ferroelectric is calculated unpolarised. The superlattice's free planes can polarise. In five junctions with a titanate, barring their moves in the plane changed the r²SCAN line-up by up to 0.05 eV. Relaxed in the DFT code's r²SCAN, eleven alloys' lattice constants lay from 0.1% below to 0.8% above the interpolated ones, so an alloy's strains can be out by that much. Two B cations in equal amounts are in rock-salt order, whose gap may be far from a random alloy's. The layers share an AO plane at one interface and a BO₂ plane at the other, and the barriers are the mean of the two. Those planes leave no charge even where the cations' valences differ, so any electron gas is left out.", "definitions": "The barrier for electrons is the second layer's conduction edge less the first's, and that for holes is the first's valence edge less the second's. Of the four methods, the last is the result, and the only one that the check against measurements speaks of. The substrate only sets the lattice in the plane. Strain is positive under tension, against a lattice that in an alloy is interpolated linearly between calculated ones.", "barriers_from_the_first_layer_into_the_second_eV": {"r²SCAN": {"electrons": 0.119, "holes": 0.59}, "HSE06": {"electrons": 0.217, "holes": 0.79}, "dielectric-dependent hybrid": {"electrons": 0.361, "holes": 0.998}, "that hybrid with spin–orbit coupling": {"electrons": 0.942, "holes": 0.994}}, "calculated_alignment": "straddling (type I)", "layers": [{"material": "La₀.₅Bi₀.₅InO₃", "is_an_ordered_model_of_an_alloy": true, "strains_along_the_cell_vectors_in_the_plane_percent": [-0.05, -0.05], "principal_strains_in_the_plane_percent": [-0.05, -0.05], "strain_along_the_growth_percent": 0.28, "mean_bonds_A": {"In–O": 2.177}, "mean_B_O_B_angles_degrees": {"in the plane": 142.3, "across the plane": 141.0}, "electronic_permittivity_r2scan": 5.13, "share_of_exact_exchange": 0.195, "orbitals_of_the_edges_r2scan": {"valence": {"O 2s": 0.005, "O 2p": 0.831, "In 5p": 0.005, "La 5d": 0.011, "Bi 6s": 0.131}, "conduction": {"O 2s": 0.149, "O 2p": 0.158, "In 5s": 0.343, "In 5p": 0.016, "La 6s": 0.065, "La 5d": 0.041, "La 4f": 0.01, "Bi 6s": 0.038, "Bi 6p": 0.175}}, "gap_eV": {"r²SCAN": 3.574, "HSE06": 4.295, "dielectric-dependent hybrid": 4.572, "that hybrid with spin–orbit coupling": 3.989}, "structure_before_relaxing_A": {"symbols": ["O", "O", "O", "O", "O", "O", "O", "O", "O", "O", "O", "O", "In", "In", "In", "In", "La", "Bi", "La", "Bi"], "cell": [[5.812, 0.0, 0.0], [0.0, 5.812, 0.0], [0.0, 0.0, 8.226547]], "positions": [[1.3077, 1.5983, -0.205655], [4.2137, 1.3077, 0.205655], [1.5983, 4.5043, -0.205655], [4.5043, 4.2137, 0.205655], [0.290612, 0.0, 2.056637], [2.615388, 2.906, 2.056637], [1.3077, 1.5983, 4.318928], [4.2137, 1.3077, 3.907618], [1.5983, 4.5043, 4.318928], [4.5043, 4.2137, 3.907618], [-0.290612, 0.0, 6.16991], [3.196612, 2.906, 6.16991], [0.0, 0.0, 0.0], [2.906, 2.906, 0.0], [0.0, 0.0, 4.113273], [2.906, 2.906, 4.113273], [2.906, 0.0, 2.056637], [0.0, 2.906, 2.056637], [2.906, 0.0, 6.16991], [0.0, 2.906, 6.16991]]}, "structure_after_relaxing_A": {"symbols": ["O", "O", "O", "O", "O", "O", "O", "O", "O", "O", "O", "O", "In", "In", "In", "In", "La", "Bi", "La", "Bi"], "cell": [[5.812, 0.0, 0.0], [0.0, 5.812, 0.0], [0.0, 0.0, 8.246688]], "positions": [[1.110439, 1.788354, 7.688035], [3.968201, 1.094778, 0.403958], [1.843799, 4.717222, 7.84273], [4.701561, 4.023646, 0.558653], [0.629368, 0.247319, 2.061672], [2.155378, 3.136192, 2.061672], [1.110439, 1.788354, 4.681997], [3.968201, 1.094778, 3.719386], [1.843799, 4.717222, 4.527301], [4.701561, 4.023646, 3.564691], [5.182632, -0.247319, 6.185016], [3.656622, 2.675808, 6.185016], [-0.0, 0.0, -0.0], [2.906, 2.906, -0.0], [-0.0, 0.0, 4.123344], [2.906, 2.906, 4.123344], [2.944364, -0.260491, 2.061672], [-0.072613, 2.700657, 2.061672], [2.867636, 0.260491, 6.185016], [0.072613, 3.111343, 6.185016]]}}, {"material": "SrZrO₃", "is_an_ordered_model_of_an_alloy": false, "strains_along_the_cell_vectors_in_the_plane_percent": [0.0, 0.0], "principal_strains_in_the_plane_percent": [0.0, 0.0], "strain_along_the_growth_percent": -0.1, "mean_bonds_A": {"Zr–O": 2.1}, "mean_B_O_B_angles_degrees": {"in the plane": 156.2, "across the plane": 155.5}, "electronic_permittivity_r2scan": 4.25, "share_of_exact_exchange": 0.236, "orbitals_of_the_edges_r2scan": {"valence": {"O 2p": 0.979, "Sr 5s": 0.009}, "conduction": {"O 2p": 0.024, "Zr 4d": 0.976}}, "gap_eV": {"r²SCAN": 4.283, "HSE06": 5.302, "dielectric-dependent hybrid": 5.932, "that hybrid with spin–orbit coupling": 5.925}, "structure_before_relaxing_A": {"symbols": ["O", "O", "O", "O", "O", "O", "O", "O", "O", "O", "O", "O", "Zr", "Zr", "Zr", "Zr", "Sr", "Sr", "Sr", "Sr"], "cell": [[5.812, 0.0, 0.0], [0.0, 5.812, 0.0], [0.0, 0.0, 8.22]], "positions": [[1.3077, 1.5983, -0.205485], [4.2137, 1.3077, 0.205485], [1.5983, 4.5043, -0.205485], [4.5043, 4.2137, 0.205485], [0.290621, 0.0, 2.055], [2.615379, 2.906, 2.055], [1.3077, 1.5983, 4.315485], [4.2137, 1.3077, 3.904515], [1.5983, 4.5043, 4.315485], [4.5043, 4.2137, 3.904515], [-0.290621, 0.0, 6.165], [3.196621, 2.906, 6.165], [0.0, 0.0, 0.0], [2.906, 2.906, 0.0], [0.0, 0.0, 4.11], [2.906, 2.906, 4.11], [2.906, 0.0, 2.055], [0.0, 2.906, 2.055], [2.906, 0.0, 6.165], [0.0, 2.906, 6.165]]}, "structure_after_relaxing_A": {"symbols": ["O", "O", "O", "O", "O", "O", "O", "O", "O", "O", "O", "O", "Zr", "Zr", "Zr", "Zr", "Sr", "Sr", "Sr", "Sr"], "cell": [[5.812, 0.0, 0.0], [0.0, 5.812, 0.0], [0.0, 0.0, 8.211578]], "positions": [[1.249176, 1.657868, 7.889033], [4.155176, 1.248132, 0.322545], [1.656824, 4.563868, 7.889033], [4.562824, 4.154132, 0.322545], [0.433001, 0.10454, 2.052894], [2.472999, 3.01054, 2.052894], [1.249176, 1.657868, 4.428333], [4.155176, 1.248132, 3.783244], [1.656824, 4.563868, 4.428333], [4.562824, 4.154132, 3.783244], [5.378999, -0.10454, 6.158683], [3.339001, 2.80146, 6.158683], [0.0, 0.0, 0.0], [2.906, 2.906, 0.0], [0.0, 0.0, 4.105789], [2.906, 2.906, 4.105789], [2.941757, -0.168638, 2.052894], [-0.035757, 2.737362, 2.052894], [2.870243, 0.168638, 6.158683], [0.035757, 3.074638, 6.158683]]}}], "superlattice": {"thicknesses_A": {"La₀.₅Bi₀.₅InO₃": 22.7, "SrZrO₃": 26.7}, "atoms_held": [1, 3, 6, 8, 11, 14, 17, 20, 23, 26, 29, 31, 34, 36, 39, 42, 45, 48, 51, 53, 56, 59, 63, 66, 70, 73, 76, 79, 82, 85, 89, 92, 95, 98, 102, 105, 108, 111, 115, 118], "structure_before_relaxing_A": {"symbols": ["O", "O", "O", "O", "O", "O", "O", "O", "O", "O", "O", "O", "O", "O", "O", "O", "O", "O", "O", "O", "O", "O", "O", "O", "O", "O", "O", "O", "O", "O", "O", "O", "O", "In", "In", "In", "In", "In", "In", "In", "In", "In", "In", "In", "La", "La", "La", "Bi", "Bi", "Bi", "La", "La", "Bi", "Bi", "Bi", "O", "O", "O", "O", "O", "O", "O", "O", "O", "O", "O", "O", "O", "O", "O", "O", "O", "O", "O", "O", "O", "O", "O", "O", "O", "O", "O", "O", "O", "O", "O", "O", "O", "O", "O", "O", "O", "O", "O", "Zr", "Zr", "Zr", "Zr", "Zr", "Zr", "Zr", "Zr", "Zr", "Zr", "Zr", "Zr", "Zr", "Sr", "Sr", "Sr", "Sr", "Sr", "Sr", "Sr", "Sr", "Sr", "Sr", "Sr", "Sr", "Sr"], "cell": [[5.812, 0.0, 0.0], [0.0, 5.812, 0.0], [0.0, 0.0, 49.366021]], "positions": [[1.110439, 1.788354, 48.807368], [1.110439, 1.788354, 7.688035], [1.110439, 1.788354, 15.934723], [3.968201, 1.094778, 8.650646], [3.968201, 1.094778, 16.897334], [1.843799, 4.717222, 48.962063], [1.843799, 4.717222, 7.84273], [1.843799, 4.717222, 16.089418], [4.701561, 4.023646, 8.805341], [4.701561, 4.023646, 17.052029], [0.629368, 0.247319, 2.061672], [0.629368, 0.247319, 10.30836], [0.629368, 0.247319, 18.555048], [2.155378, 3.136192, 2.061672], [2.155378, 3.136192, 10.30836], [2.155378, 3.136192, 18.555048], [1.110439, 1.788354, 4.681997], [1.110439, 1.788354, 12.928685], [1.110439, 1.788354, 21.175373], [3.968201, 1.094778, 3.719386], [3.968201, 1.094778, 11.966074], [3.968201, 1.094778, 20.212762], [1.843799, 4.717222, 4.527301], [1.843799, 4.717222, 12.773989], [1.843799, 4.717222, 21.020677], [4.701561, 4.023646, 3.564691], [4.701561, 4.023646, 11.811379], [4.701561, 4.023646, 20.058067], [5.182632, 5.564681, 6.185016], [5.182632, 5.564681, 14.431704], [3.656622, 2.675808, 6.185016], [3.656622, 2.675808, 14.431704], [3.656622, 2.675808, 22.678392], [0.0, 0.0, 0.0], [0.0, 0.0, 8.246688], [0.0, 0.0, 16.493376], [2.906, 2.906, 8.246688], [2.906, 2.906, 16.493376], [0.0, 0.0, 4.123344], [0.0, 0.0, 12.370032], [0.0, 0.0, 20.61672], [2.906, 2.906, 4.123344], [2.906, 2.906, 12.370032], [2.906, 2.906, 20.61672], [2.944364, 5.551509, 2.061672], [2.944364, 5.551509, 10.30836], [2.944364, 5.551509, 18.555048], [5.739387, 2.700657, 2.061672], [5.739387, 2.700657, 10.30836], [5.739387, 2.700657, 18.555048], [2.867636, 0.260491, 6.185016], [2.867636, 0.260491, 14.431704], [0.072613, 3.111343, 6.185016], [0.072613, 3.111343, 14.431704], [0.072613, 3.111343, 22.678392], [1.249176, 1.657868, 24.408742], [1.249176, 1.657868, 32.62032], [1.249176, 1.657868, 40.831898], [4.155176, 1.248132, 25.053832], [4.155176, 1.248132, 33.26541], [4.155176, 1.248132, 41.476988], [4.155176, 1.248132, 0.322545], [1.656824, 4.563868, 24.408742], [1.656824, 4.563868, 32.62032], [1.656824, 4.563868, 40.831898], [4.562824, 4.154132, 25.053832], [4.562824, 4.154132, 33.26541], [4.562824, 4.154132, 41.476988], [4.562824, 4.154132, 0.322545], [0.433001, 0.10454, 26.784181], [0.433001, 0.10454, 34.995759], [0.433001, 0.10454, 43.207337], [2.472999, 3.01054, 26.784181], [2.472999, 3.01054, 34.995759], [2.472999, 3.01054, 43.207337], [1.249176, 1.657868, 29.15962], [1.249176, 1.657868, 37.371198], [1.249176, 1.657868, 45.582776], [4.155176, 1.248132, 28.514531], [4.155176, 1.248132, 36.726109], [4.155176, 1.248132, 44.937687], [1.656824, 4.563868, 29.15962], [1.656824, 4.563868, 37.371198], [1.656824, 4.563868, 45.582776], [4.562824, 4.154132, 28.514531], [4.562824, 4.154132, 36.726109], [4.562824, 4.154132, 44.937687], [5.378999, 5.70746, 22.678392], [5.378999, 5.70746, 30.88997], [5.378999, 5.70746, 39.101548], [5.378999, 5.70746, 47.313126], [3.339001, 2.80146, 30.88997], [3.339001, 2.80146, 39.101548], [3.339001, 2.80146, 47.313126], [0.0, 0.0, 24.731287], [0.0, 0.0, 32.942865], [0.0, 0.0, 41.154443], [2.906, 2.906, 24.731287], [2.906, 2.906, 32.942865], [2.906, 2.906, 41.154443], [2.906, 2.906, 0.0], [0.0, 0.0, 28.837076], [0.0, 0.0, 37.048654], [0.0, 0.0, 45.260232], [2.906, 2.906, 28.837076], [2.906, 2.906, 37.048654], [2.906, 2.906, 45.260232], [2.941757, 5.643362, 26.784181], [2.941757, 5.643362, 34.995759], [2.941757, 5.643362, 43.207337], [5.776243, 2.737362, 26.784181], [5.776243, 2.737362, 34.995759], [5.776243, 2.737362, 43.207337], [2.870243, 0.168638, 22.678392], [2.870243, 0.168638, 30.88997], [2.870243, 0.168638, 39.101548], [2.870243, 0.168638, 47.313126], [0.035757, 3.074638, 30.88997], [0.035757, 3.074638, 39.101548], [0.035757, 3.074638, 47.313126]]}, "structure_after_relaxing_A": {"symbols": ["O", "O", "O", "O", "O", "O", "O", "O", "O", "O", "O", "O", "O", "O", "O", "O", "O", "O", "O", "O", "O", "O", "O", "O", "O", "O", "O", "O", "O", "O", "O", "O", "O", "In", "In", "In", "In", "In", "In", "In", "In", "In", "In", "In", "La", "La", "La", "Bi", "Bi", "Bi", "La", "La", "Bi", "Bi", "Bi", "O", "O", "O", "O", "O", "O", "O", "O", "O", "O", "O", "O", "O", "O", "O", "O", "O", "O", "O", "O", "O", "O", "O", "O", "O", "O", "O", "O", "O", "O", "O", "O", "O", "O", "O", "O", "O", "O", "O", "Zr", "Zr", "Zr", "Zr", "Zr", "Zr", "Zr", "Zr", "Zr", "Zr", "Zr", "Zr", "Zr", "Sr", "Sr", "Sr", "Sr", "Sr", "Sr", "Sr", "Sr", "Sr", "Sr", "Sr", "Sr", "Sr"], "cell": [[5.812, 0.0, 0.0], [0.0, 5.812, 0.0], [0.0, 0.0, 49.366021]], "positions": [[1.191165, 1.776666, 49.025947], [1.110439, 1.788354, 7.688035], [1.096986, 1.792702, 15.945921], [3.968201, 1.094778, 8.650646], [3.92415, 1.071389, 16.863892], [1.822402, 4.655628, 49.073338], [1.843799, 4.717222, 7.84273], [1.823509, 4.711284, 16.086667], [4.701561, 4.023646, 8.805341], [4.656562, 4.055107, 17.130777], [0.613894, 0.26334, 2.088144], [0.629368, 0.247319, 10.30836], [0.5971, 0.268792, 18.543071], [2.224174, 3.113554, 2.049076], [2.155378, 3.136192, 10.30836], [2.166132, 3.15059, 18.565076], [1.129389, 1.782895, 4.688905], [1.110439, 1.788354, 12.928685], [0.990897, 1.851081, 20.967341], [3.992653, 1.10727, 3.70924], [3.968201, 1.094778, 11.966074], [3.895022, 1.044772, 20.213452], [1.868256, 4.731232, 4.505202], [1.843799, 4.717222, 12.773989], [1.619957, 4.568274, 21.124801], [4.701323, 4.022323, 3.541283], [4.701561, 4.023646, 11.811379], [4.72796, 3.95733, 20.252928], [5.185299, 5.56565, 6.185821], [5.182632, 5.564681, 14.431704], [3.664283, 2.672343, 6.187095], [3.656622, 2.675808, 14.431704], [3.530164, 2.790403, 22.694682], [0.018006, 0.00013, 0.00604], [0.0, 0.0, 8.246688], [-0.024044, -0.005577, 16.487514], [2.906, 2.906, 8.246688], [2.913797, 2.911722, 16.494518], [0.002005, -0.013036, 4.130349], [0.0, 0.0, 12.370032], [-0.046995, 0.041148, 20.608867], [2.921031, 2.910442, 4.119764], [2.906, 2.906, 12.370032], [2.871904, 2.87752, 20.647647], [2.942848, 5.56813, 2.074193], [2.944364, 5.551509, 10.30836], [2.925162, 5.555096, 18.514583], [5.742058, 2.670008, 2.007402], [5.739387, 2.700657, 10.30836], [5.798518, 2.675478, 18.642045], [2.869073, 0.261954, 6.183004], [2.867636, 0.260491, 14.431704], [0.077871, 3.0992, 6.178404], [0.072613, 3.111343, 14.431704], [0.046301, 3.290211, 22.484722], [1.285952, 1.650023, 24.324998], [1.249176, 1.657868, 32.62032], [1.247294, 1.6591, 40.831919], [4.183117, 1.28649, 25.099801], [4.155176, 1.248132, 33.26541], [4.151634, 1.250543, 41.476105], [4.05013, 1.220628, 0.461235], [1.64889, 4.564928, 24.404904], [1.656824, 4.563868, 32.62032], [1.654765, 4.565225, 40.835364], [4.519477, 4.221352, 25.142654], [4.562824, 4.154132, 33.26541], [4.558042, 4.155746, 41.477017], [4.622547, 4.047259, 0.500487], [0.458514, 0.133486, 26.778424], [0.433001, 0.10454, 34.995759], [0.425421, 0.110122, 43.209909], [2.463147, 2.993758, 26.776936], [2.472999, 3.01054, 34.995759], [2.46674, 3.007288, 43.207245], [1.260358, 1.659419, 29.172401], [1.249176, 1.657868, 37.371198], [1.24457, 1.665335, 45.589785], [4.169938, 1.264064, 28.517274], [4.155176, 1.248132, 36.726109], [4.145684, 1.25523, 44.937113], [1.658057, 4.566976, 29.151938], [1.656824, 4.563868, 37.371198], [1.653116, 4.565341, 45.575692], [4.559964, 4.171071, 28.507245], [4.562824, 4.154132, 36.726109], [4.551895, 4.155971, 44.926149], [5.288224, 5.559092, 22.704521], [5.383812, 5.709501, 30.887846], [5.378999, 5.70746, 39.101548], [5.344333, 5.66629, 47.294627], [3.340107, 2.809767, 30.888913], [3.339001, 2.80146, 39.101548], [3.352228, 2.799951, 47.327246], [-0.007319, 0.030349, 24.739213], [0.0, 0.0, 32.942865], [-0.002731, 0.001629, 41.158842], [2.928372, 2.927805, 24.729691], [2.906, 2.906, 32.942865], [2.904027, 2.907351, 41.149492], [2.850416, 2.896574, -0.034596], [0.007554, 0.010361, 28.833833], [0.0, 0.0, 37.048654], [-0.01434, 0.008774, 45.277824], [2.907588, 2.910886, 28.831815], [2.906, 2.906, 37.048654], [2.898084, 2.914262, 45.245738], [2.955955, 5.65435, 26.791838], [2.941757, 5.643362, 34.995759], [2.933109, 5.648603, 43.203393], [5.774395, 2.761698, 26.7779], [5.776243, 2.737362, 34.995759], [5.770742, 2.739408, 43.204328], [2.844862, 0.218694, 22.682521], [2.872689, 0.169474, 30.888], [2.870243, 0.168638, 39.101548], [2.863284, 0.18601, 47.283279], [0.03683, 3.077235, 30.888171], [0.035757, 3.074638, 39.101548], [0.022108, 3.114979, 47.290009]]}}, "run_times": ["r²SCAN relaxation of a strained layer in the DFT code, 4 runs (20 atoms): 45 to 84 s each on 16 vCPUs (AMD EPYC, Intel Xeon).", "r²SCAN bands and permittivity of a strained layer in the DFT code, 2 runs (20 atoms): 98 to 115 s each on 16 vCPUs (AMD EPYC, Intel Xeon).", "r²SCAN, HSE06, dielectric-dependent hybrid and spin–orbit levels of a strained layer in the DFT code, 2 runs (20 atoms): 235 to 346 s each on 16 vCPUs (Intel Xeon).", "r²SCAN relaxation of the superlattice (120 atoms): 239 s on 16 vCPUs (AMD EPYC)."]}